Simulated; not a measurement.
{"formula": "CsF", "space_group": "Fm-3m", "property": "the gap and the moments in a hybrid functional", "method": {"name": "a hybrid functional, starting from the crystal as relaxed in r²SCAN", "program": "dft", "settings": {"hybrid": "r2SCANh"}, "run_in": "r²SCANh", "as_run": ["The DFT code calculated the crystal as relaxed in r²SCAN, with no atom moved, in r²SCANh, which has 10% exact exchange at every range, with the rest of exchange and correlation from r²SCAN."], "in_general": "Bands and any moments are made self-consistent in the hybrid from the ground state's magnetic order, with atoms held and without spin–orbit coupling. The less a crystal screens, the more exact exchange it needs. In our tests against 125 nonmagnetic solids' measured gaps, HSE06 was mostly nearer where PBE0 gave under 5 eV, which averaged 0.5 too wide. PBE0 was nearer above. Beyond 6.5 eV both fell short. The DFT code gives the levels and the moments, and our own scripts find the band edges among them."}, "notes": ["The DFT code calculated the crystal as relaxed in r²SCAN, with no atom moved, in r²SCANh, which has 10% exact exchange at every range, with the rest of exchange and correlation from r²SCAN."], "values": {"band_gap_by_r²SCANh_in_eV": 7.04}, "structure": {"cell": {"a": 6.012}, "sites": [["Cs", "4a", 0, 0, 0], ["F", "4b", 0.5, 0.5, 0.5]], "relaxed_in": "r²SCAN", "starting_structure": "a measured one from the Crystallography Open Database"}, "notes_on_the_results": {"notes": ["Band gap (r²SCANh): 7.04 eV, indirect, from X to Γ. The least direct gap is 7.16 eV, at X. r²SCAN's own gap is 6.14 eV, and its least direct gap is 6.23 eV."]}, "run_times": {"this_calculation": ["r²SCANh single point with band energies (2 atoms, 5×5×5 k-mesh, bands at 2 k-points): 7 s on 16 vCPUs (AMD EPYC)."]}}